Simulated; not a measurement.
{"formula": "CuGaTe2", "space_group": "I-42d", "property": "doping limits", "method": {"name": "r²SCAN+rVV10 supercells of the charged native defects, at one k-point, corrected for their size, and set against HSE06's band edges", "program": "VASP 6.6.1, with our DFT code for the band edges and the permittivity, and pydefect 0.10.1 for the correction", "known_error": "Where two crystals' limits differed by 0.75 eV or more, the one with the lower value had reached the higher measured carrier density in 26 of 26 p-type pairs, mostly against three oxides, and 36 of 47 n-type ones, and in wide gaps the limits can be too hopeful by 0.7 eV or more."}, "notes": ["The limits are from vacancies of Cu, Ga and Te; interstitial Cu, Ga and Te; the antisites Te on Cu, Te on Ga, Cu on Te, Ga on Te, Ga on Cu and Cu on Ga. Net charges are in brackets, with any spin. With its electrons paired, each is taken at its usual charges, or, if it has none, at growing charges of both signs, up to one that is too great for it, and beyond 4 only as far as its ions' full charges lead. Unpaired electrons are tried where one of those states has a level for them. A listed state needn't be the defect's stable one anywhere in the gap, and at a high charge may include carriers that the host traps beside it. The supercell has 48 atoms, and its images lie 11.2 Å apart. There, at one mean-value k-point, away from Γ, VASP relaxed 51 defect structures with PBEsol, and then, with r²SCAN+rVV10, each defect's best at each charge that it held. A relaxation stops, often at its first step in the second functional, once it is predicted to gain under 4 meV more in the first or 8 meV in the second, and that gain is counted. One that runs out of steps may have up to 50 meV left. The size correction (after Kumagai and Oba) uses a static permittivity of 13.0 to 13.7 by axis.", "A limit is the Fermi level at which the first of these native defects costs nothing, and says nothing of whether a dopant dissolves or is shallow.", "The remaining notes are on the crystal's structure and ground state.", "r²SCAN+rVV10 puts Cu's and Ag's filled d levels too high, so such a compound's gap is typically 0.6 to 1.1 eV too narrow, and can close.", "With spin–orbit coupling a gap in r²SCAN+rVV10 is usually too narrow, so it needn't be nearer the real one than the gap without."], "caution": "The crystal's structure or ground state is in some doubt; see the notes after the results.", "values": {"host_band_gap_eV": 1.39, "p_type_limit_above_valence_band_eV": -0.41, "n_type_limit_below_conduction_band_eV": 0.78, "growth_for_these_limits": "the best for each doping"}, "structure": {"cell": {"a": 5.998, "c": 11.964}, "sites": [["Cu", "4a", 0, 0, 0], ["Ga", "4b", 0, 0, 0.5], ["Te", "8d", 0.2383, 0.25, 0.125]], "relaxed_in": "r²SCAN+rVV10", "starting_structure": "a calculated one from the Materials Project"}, "ground_state": {"method": "r²SCAN+rVV10", "program": "our DFT code", "energy_above_hull_meV_per_atom": 0, "magnetic_order": "none"}, "notes_on_the_results": {"notes": ["Aligned by the mean electrostatic potential, HSE06's valence-band top lies 0.40 eV below r²SCAN+rVV10's, and its conduction-band bottom 0.21 eV above r²SCAN+rVV10's, whose gap is 0.78 eV with the supercell's settings. These values leave out spin–orbit coupling, which narrows the ground state's gap by 0.19 eV. The chemical potentials are bounded by the crystal's competing phases, calculated in our DFT code with r²SCAN+rVV10 at 0 K. Any lower form of its own formula is ignored.", "p-type limit: −0.41 eV, counted from the valence-band top into the gap, and so inside the band. Only with the Fermi level there would Ga on Cu (2+) cost nothing. This is in the growth that favours p-type doping most, with chemical potentials, counted from the elements at 0 K, of −0.16 eV for Cu, −1.12 eV for Ga and 0.00 eV for Te, in equilibrium with elemental Te and solid Cu₂GaTe₃ from Alexandria. The limit depends on how stable solid Cu₂GaTe₃ really is, for which only a predicted structure was used.", "In that growth, with the Fermi level at the valence-band top, the formation energies, in the order in which the donors would pin it, are 0.82 eV for Ga on Cu (2+), 2.80 eV for Te on Cu (3+), 1.00 eV for interstitial Cu (+), 1.25 eV for Te on Ga (+), 2.90 eV for the Te vacancy (2+), 1.70 eV for Ga on Cu (+, spin 1/2), 2.07 eV for Te on Cu (+), 2.17 eV for interstitial Ga (+), 2.66 eV for Cu on Te (+) and 4.46 eV for Ga on Te (+). Where a defect costs more at a greater charge, by these energies it never takes that charge with the Fermi level in the gap. Ga on Cu (2+) has 4 Te at 2.64 Å, where Cu had 4 Te at 2.55 Å.", "n-type limit: 0.78 eV, counted from the conduction-band bottom into the gap. With the Fermi level there, the Cu vacancy (−) costs nothing. This is in the growth that favours n-type doping most, with chemical potentials, counted from the elements at 0 K, of 0.00 eV for Cu, −0.97 eV for Ga and −0.16 eV for Te, in equilibrium with elemental Cu and solid Cu₂GaTe₃ from Alexandria.", "In that growth, with the Fermi level at the conduction-band bottom, the formation energies, in the order in which the acceptors would pin it, are −0.78 eV for the Cu vacancy (−), −1.54 eV for Cu on Ga (2−), −0.56 eV for Cu on Ga (−, spin 1/2), −1.24 eV for the Ga vacancy (3−), −0.47 eV for the Ga vacancy (2−, spin 1/2), 2.40 eV for Cu on Te (4−, spin 1/2), 1.91 eV for Cu on Te (3−), 1.44 eV for the Te vacancy (2−), 2.18 eV for Ga on Te (3−), 1.97 eV for Ga on Te (2−, spin 1/2), 2.11 eV for Cu on Te (2−, spin 1/2), 2.67 eV for interstitial Te (2−), 1.98 eV for Cu on Te (−), 2.16 eV for Ga on Te (−), 2.25 eV for the Te vacancy (−, spin 1/2) and 2.85 eV for interstitial Te (−, spin 1/2). Where a defect costs more at a greater charge, by these energies it never takes that charge with the Fermi level in the gap. Around the Cu vacancy (−), its 4 nearest Te (at first 2.55 Å away) move about 0.15 Å inwards.", "The Te vacancy (+), interstitial Ga (3+), interstitial Ga (2+), Te on Cu (2+), Te on Ga (3+), Te on Ga (2+), Cu on Te (3+), Cu on Te (2+), Ga on Te (3+) and Ga on Te (2+) are left out, since each doesn't hold that charge here, and takes electrons from the valence band or from distant atoms. Whether a defect holds a charge was tested only in PBEsol or r²SCAN, so a state that is left out might be held with the Fermi level between r²SCAN's band edge and HSE06's. The p-type limit lies beyond r²SCAN's own band edge, so such a state could pin the Fermi level sooner. A hole or an electron in a wide orbital that is made of a band's own states is taken to move with that band's edge from r²SCAN to HSE06. The formation energies above include that change, which is 1.58 eV for Ga on Te (+), 0.40 eV for the Te vacancy (−, spin 1/2), 0.40 eV for the Ga vacancy (2−, spin 1/2) and 0.40 eV for Cu on Ga (−, spin 1/2).", "The remaining notes are on the crystal's structure and ground state.", "Learned potentials relaxed some other structures of this formula and put them higher, and DFT didn't calculate them, so one may still be lower."]}, "run_times": {"this_property": ["Our DFT code, r²SCAN single point, 2 runs (8 atoms): 7 s (75 k-points) and 12 s (200 k-points) on 4 vCPUs (AMD EPYC).", "Our DFT code, r²SCAN single point with band energies, 3 runs (8 atoms): from 9 s (147 k-points, bands at 3 k-points) to 21 s (147 k-points, bands at 70 k-points) on 4 vCPUs (AMD EPYC), summing to 39 s.", "Our DFT code, HSE06 single point with band energies (8 atoms, 75 k-points, bands at 2 k-points): 49 s on 16 vCPUs (AMD EPYC).", "Our DFT code, r²SCAN DFPT Γ-point phonons, permittivity and Born charges with their ground state (8 atoms, 147 k-points, further k-points of its own for the field's response): 54 s on 16 vCPUs (AMD EPYC).", "pydefect, finite-size charge corrections, 78 runs: 2 to 4 s each on 4 vCPUs, summing to 3.4 min.", "Its runs, timed or not, include those on the perfect crystal, and any on an element, but not those behind its hull of competing phases."]}}